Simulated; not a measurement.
{"formula": "CrH", "space_group": "P6_3/mmc", "property": "relaxed structure and ground state", "method": {"name": "optB86b-vdW", "program": "VASP 6.6.1", "in_general": "The crystal is relaxed with density functional theory in VASP, a plane-wave PAW code, using optB86b-vdW, a nonlocal van der Waals functional, with spin. DFT starts from a learned potential's guess (PET-MAD or PET-OMat) where that lies near the starting structure, and from the starting structure too where the guess goes far. A few collinear magnetic orders are tried wherever a moment survives, and the relaxation keeps the starting symmetry unless such an order lowers it. All this is at 0 K, for perfectly ordered crystals, without zero-point energy, spin–orbit coupling or a Hubbard U. VASP gives the energies, forces and stresses, and our own optimiser moves the atoms and the cell, with the stress corrected for the finite cutoff."}, "structure": {"cell": {"a": 2.659, "c": 4.322}, "sites": [["Cr", "2c", "1/3", "2/3", 0.25], ["H", "2a", 0, 0, 0]], "relaxed_in": "optB86b-vdW", "starting_structure": "a calculated one from the Alexandria database", "before_relaxation": {"space_group": "P6_3/mmc", "cell": {"a": 2.67, "c": 4.35}, "sites": [["Cr", "2c", "1/3", "2/3", 0.25], ["H", "2a", 0, 0, 0]]}}, "values": {"volume_Å3_per_atom": 6.62, "density_g_per_cm3": 6.65, "formation_energy_eV_per_atom": -0.017, "band_gap_eV": 0.0, "magnetic_order": "none"}, "notes_on_the_results": {"notes": ["Relaxed CrH: space group P6_3/mmc, 4 atoms in the primitive cell, 6.62 Å³ per atom, 6.65 g/cm³", "Neighbours: Cr has 6 H at 1.88 Å and 12 Cr (6 at 2.65 and 6 at 2.66 Å) [distorted CrH₆ trigonal prism]. H has 6 Cr at 1.88 Å.", "Formation energy: −0.017 eV per atom, from antiferromagnetic bcc Cr (space group Im-3m) and H₂ molecules.", "Magnetism: no moments. No lower state came from starting with parallel or opposed spins.", "Band gap (optB86b-vdW): none, so it is a metal. The density of states at the Fermi level, averaged over about 0.1 eV, is 0.53 per eV per atom."]}, "run_times": {"this_calculation": ["VASP, optB86b-vdW single point, 16 runs (light settings): from 16 s (4 atoms, 1,152 k-points) to 3.9 min (8 atoms, 504 k-points, spin-polarised) on 16 vCPUs, summing to 16 min.", "VASP, optB86b-vdW single point, 3 runs (16 atoms, 288 k-points, spin-polarised, light settings): 2.0 to 2.5 min each on 32 vCPUs, summing to 6.5 min.", "The learned potential PET-OMat, finite-difference Hessian to precondition DFT's relaxation, 2 runs (4 atoms): 7 to 8 s each on 4 vCPUs (Intel Xeon).", "VASP, optB86b-vdW relaxation, 2 runs (4 atoms, 4 steps): 49 s (847 k-points) and 2.2 min (4,800 k-points) on 16 vCPUs.", "VASP, optB86b-vdW single point with band energies (4 atoms, 2,025 k-points, bands at 316 k-points): 33 s on 16 vCPUs (AMD EPYC).", "Together these used 8.7 vCPU-hours."]}}